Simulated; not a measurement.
{"formula": "BiPS4", "space_group": "Ibca", "property": "large polarons", "method": {"name": "r²SCAN+rVV10, by Fröhlich's model and Feynman's solution of it, from the band masses, the Born charges and the vibrations at Γ, with the response to a field in r²SCAN", "program": "dft", "known_error": "In our tests on six simple semiconductors and halides, the electrons' coupling lay within 20% of the value that follows from measurements in five (listed by Devreese, arXiv:cond-mat/0004497) and was half of it in CuCl (whose measured phonon we took from memory), and holes, edges of d or f bands and compounds of Pb, Bi or Po weren't tested."}, "notes": ["Spin–orbit coupling is left out. Where an edge is made of the levels of Bi, other than s levels, it can change that carrier's mass severalfold, and the other values change with the mass.", "Masses are in electron masses, at the polar phonons' energy from each band edge, and α is the Fröhlich coupling. The model leaves out short-range forces, which can trap a carrier whatever its α.", "Here k is in the reciprocal vectors of the cell that is given.", "The remaining notes are on the crystal's structure and ground state.", "Without spin–orbit coupling, the gap in r²SCAN+rVV10 of a compound of Pb, Bi or Po can be far wider than the real one, as it is in PbTe and Bi₂Te₃.", "With spin–orbit coupling a gap in r²SCAN+rVV10 is usually too narrow, so it needn't be nearer the real one than the gap without."], "caution": "Some of these results are doubtful; see the notes after them.", "structure": {"cell": {"a": 11.058, "b": 10.6, "c": 19.535}, "sites": [["Bi", "8e", 0, 0.25, 0.1059], ["Bi", "8e", 0, 0.25, 0.3624], ["P", "8c", 0.0366, 0, 0.25], ["P", "8d", 0.25, 0.2814, 0], ["S", "16f", 0.0707, 0.0046, 0.6646], ["S", "16f", 0.0958, 0.1108, 0.4964], ["S", "16f", 0.1409, 0.1584, 0.2578], ["S", "16f", 0.2404, 0.1738, 0.0864]], "relaxed_in": "r²SCAN+rVV10", "starting_structure": "a measured one from the Crystallography Open Database"}, "values": {"electron_frohlich_coupling": null, "electron_polaron_binding_meV": null, "electron_polaron_mass_m_e": null, "hole_frohlich_coupling": null, "hole_polaron_binding_meV": null, "hole_polaron_mass_m_e": null, "mean_longitudinal_polar_phonon_meV": null}, "ground_state": {"method": "r²SCAN+rVV10", "program": "dft", "energy_above_hull_meV_per_atom": 0, "magnetic_order": "none"}, "notes_on_the_results": {"notes": ["A vibration at Γ is too near zero to tell whether the crystal would distort. It lies at 14i cm⁻¹, and its kinetic energy is 88% Bi and 11% S.", "ε∞ is 7.49. What follows is for the undistorted crystal, and leaves out any vibration that stays imaginary with the long wave's own field. By the others, 1/ε∞ − 1/ε₀, as a mean over directions, is 0.116. The longitudinal polar modes that screen most lie between 4 and 39 meV. One mean stands for them only roughly. Of all this, only ε∞ counts as a value.", "Electrons, at the zone-boundary point k = (0, 0, 1): the conductivity mass is 0.44, and α uses ⟨√m⟩² = 0.48. Summed over the polar modes, α is 2.54, and with a mean phonon of 16 meV the length √(ħ/2mω) is 22.1 Å. The polaron is bound by 43.0 meV, and its mass is 0.79. With the band's anisotropy, the coupling is taken to add to the polaron's mass as α = 2.84 would in a round band. By direction and band, the masses run from about 0.27 to 1.0 or more, so one mass stands for them only roughly. None of these numbers for the electrons counts as a value, since the crystal may distort.", "Holes, at a point near k = (0.12, 0, 1): the conductivity mass is 2.2, and α uses ⟨√m⟩² = 2.2. Summed over the polar modes, α is 5.61, and with a mean phonon of 16 meV the length √(ħ/2mω) is 10.2 Å. The polaron is bound by 100 meV, and its mass is 14. By direction and band, the masses run from about 1.5 to 4.4 or more, so one mass stands for them only roughly. The polaron's binding and mass are unsure, since so strongly coupled a carrier may well trap itself and hop, which a large polaron's model doesn't describe. None of these numbers for the holes counts as a value, since the crystal may distort.", "The remaining notes are on the crystal's structure and ground state.", "An estimate puts this formula's other structure higher. It rests on a stored DFT result in the DFT code's r²SCAN+D4, shifted by a fit to the scale of the DFT code's r²SCAN+rVV10. Only the shift depends on a structure that a learned potential relaxed.", "The ground state's band edges weren't searched for again with spin–orbit coupling, so its gap with that may be too wide."]}, "run_times": {"this_property": ["r²SCAN+rVV10 finite-difference Γ-point phonons with their ground state (48 atoms, 16 k-points): 9.2 min on 16 vCPUs (AMD EPYC).", "r²SCAN DFPT permittivity and Born charges with their ground state (48 atoms, 16 k-points, further k-points of its own for the field's response): 2.0 min on 16 vCPUs (AMD EPYC).", "r²SCAN+rVV10 single point with band energies, 3 runs (48 atoms, 12 k-points): from 11 s (bands at 1 k-point) to 96 s (bands at 99 k-points) on 16 vCPUs (AMD EPYC), summing to 2.6 min.", "Together these used 3.7 vCPU-hours."]}}